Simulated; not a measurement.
{"formula": "PdTeI", "space_group": "P4_2/mmc", "property": "band gap", "method": {"name": "HSE06, without phonons or spin–orbit coupling, but for the values that name the coupling", "program": "dft", "known_error": "In our tests HSE06 closed several narrow gaps, of up to 0.3 eV, and an optical one of 0.75 eV. A zero can also be false where the real crystal has a lower symmetry."}, "notes": ["The calculation keeps the crystal's symmetry, so it could miss a gap that needs orbitals or charges to order, or atoms to pair."], "structure": {"cell": {"a": 7.873, "c": 5.675}, "sites": [["Pd", "4j", 0.2504, 0, 0], ["Te", "4l", 0.2171, 0, 0.5], ["I", "4k", 0.2418, 0.5, 0.5]], "relaxed_in": "r²SCAN+rVV10", "starting_structure": "a calculated one from the Materials Project"}, "values": {"band_gap_eV": 0.0, "band_gap_with_spin_orbit_eV": 0.0}, "ground_state": {"method": "r²SCAN+rVV10", "program": "dft", "energy_above_hull_meV_per_atom": 0, "band_gap_eV": 0.0, "band_gap_with_spin_orbit_eV": 0.0, "magnetic_order": "none"}, "notes_on_the_results": {"notes": ["When HSE06 is made self-consistent with spin–orbit coupling, there is still no gap."]}, "run_times": {"this_property": ["HSE06 single point with band energies (12 atoms, 54 k-points, bands at 6 k-points): 3.4 min on 16 vCPUs (AMD EPYC).", "HSE06 single point (12 atoms, 54 k-points): 1.9 min on 16 vCPUs (AMD EPYC).", "r²SCAN+SOC single point with band energies (12 atoms, 72 k-points, with a search for the band edges over many further k-points): 34 s on 16 vCPUs (AMD EPYC).", "HSE06+SOC single point with band energies (12 atoms, 54 k-points, bands at 4 k-points): 28 min on 16 vCPUs (AMD EPYC).", "r²SCAN single point, 2 runs (12 atoms): 9 s (24 k-points) and 20 s (250 k-points) on 4 vCPUs (AMD EPYC).", "r²SCAN single point with band energies (12 atoms, 175 k-points, bands at 88 k-points): 16 s on 16 vCPUs (AMD EPYC).", "Together these used 9.1 vCPU-hours."]}}